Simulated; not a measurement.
{"formula": "Ca2MgNi3As4", "space_group": "P-4m2", "property": "orbital make-up of the electronic states", "method": {"name": "r²SCAN, with Löwdin's projections of the states", "program": "our DFT code", "known_error": "In our tests on 61 crystals, our DFT code and VASP agreed within 0.05 eV on a centre and 1 point on a share nine times in ten, but another choice of orbitals often changes a share by 10 to 60% of itself, and typically moves a centre by 0.1 eV, or by 0.3 for an early metal's d and 0.7 for a metal's p."}, "notes": ["Our DFT code projects the states on free atoms' orbitals, made orthogonal by Löwdin's method, and our own script averages over energy, so counts and shares are approximate.", "A shell's centre is the mean energy of the middle 80% of its filled states, over all its element's atoms, and its marks are the means around their 10% and 90% points. Its count includes its share of the bonds, so a formally empty shell has one too.", "Energies are from the Fermi level, and states are counted down to −12 eV, or −17 for As 4s and As 4p. A shell may have gaps between its marks, so its centre is a mean and needn't be a level. Weight in a distant band can pull a mark far out, and the centre too.", "Densities of states are of both spins, and are converged to about 5%, except beside narrow peaks and in dips. Those at the Fermi level are averaged over about 0.1 eV, so beside a steep edge they take in its tail.", "The rest of the states lies in shells that aren't named, such as most elements' outer s, or in no orbital, as between the atoms. Most metals' empty p shells aren't projected on, so their neighbours' counts and shares take in part of that weight.", "The empty d shell of Ca is projected on for the shares, and not for the counts.", "The d shell of Ca is wide enough to take in part of the neighbours' states, so its weight at the Fermi level can be too high."], "structure": {"cell": {"a": 4.161, "c": 10.041}, "sites": [["Ca", "2g", 0, 0.5, 0.2656], ["Mg", "1a", 0, 0, 0], ["Ni", "1b", 0.5, 0.5, 0], ["Ni", "2g", 0, 0.5, 0.6134], ["As", "1c", 0.5, 0.5, 0.5], ["As", "1d", 0, 0, 0.5], ["As", "2g", 0, 0.5, 0.8494]], "relaxed_in": "r²SCAN", "starting_structure": "a calculated one from the Alexandria database"}, "values": {"filled_shells": {"Ni 3d": {"electrons_per_atom": 8.9, "centre_eV": -1.98, "lower_mark_eV": -3.8, "upper_mark_eV": -0.8}, "As 4s": {"electrons_per_atom": 1.7, "centre_eV": -11.56, "lower_mark_eV": -13.3, "upper_mark_eV": -6.8}, "As 4p": {"electrons_per_atom": 4.2, "centre_eV": -3.8, "lower_mark_eV": -6.1, "upper_mark_eV": -1.1}}, "states_at_the_fermi_level_per_eV_per_atom": 0.35, "mean_states_per_eV_per_atom_in_ranges_from_the_fermi_level": {"−1.5 to 0 eV": 0.86, "−0.3 to 0 eV": 0.37, "0 to 0.3 eV": 0.4, "0 to 1.5 eV": 0.24}, "shares_at_the_fermi_level_percent": {"Ni 3d": 49, "As 4p": 34, "Ca 3d": 8, "As 4s": 3, "the rest": 6}, "states_at_the_fermi_level_per_eV_per_atom_of_its_element": {"Ca 3d": 0.13, "Ni 3d": 0.58, "As 4s": 0.022, "As 4p": 0.3}}, "ground_state": {"method": "r²SCAN", "program": "our DFT code", "energy_above_hull_meV_per_atom": 81, "magnetic_order": "none"}, "notes_on_the_results": {"notes": ["Within 1.5 eV of the Fermi level the density of states, per eV and atom and averaged over about 0.1 eV, is highest (1.40) at −1.40 eV. It stays above half of that from −2.38 to −0.53 eV, which reaches beyond those 1.5 eV. Within 1.5 eV of the Fermi level it is lowest (0.11) at +1.35 eV."]}, "run_times": {"this_property": ["Our DFT code, r²SCAN single point with density of states, 2 runs (10 atoms, 324 k-points, 1,792-point k-mesh for the density of states): 21 s each on 16 vCPUs (AMD EPYC).", "Of these, the runs added for the analysis of the shells (methods run: r²SCAN) used 5.6 vCPU-minutes.", "Of these, the runs added for the analysis of the Fermi level (methods run: r²SCAN) used 5.6 vCPU-minutes.", "A calculation may also rest on runs that weren't added for it."]}}